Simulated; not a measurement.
{"formula": "RbTl2TaCl8", "space_group": "P2/m", "property": "spin–orbit splittings at the band edges", "method": {"name": "r²SCAN with spin–orbit coupling", "program": "dft", "known_error": "In our tests on 11 semiconductors with no atom heavier than tellurium, r²SCAN's split-off energies were typically 5% under the measured ones (in Carrier and Wei, arXiv:cond-mat/0403409), while its gaps are usually too narrow, and its spin splittings have had only one test against measurement (Sakano et al., arXiv:1205.3005)."}, "notes": ["The bands, and so the gap, were made self-consistent with spin–orbit coupling, with no atom moved.", "The crystal has an inversion, which with time reversal keeps every level twofold, so no band's spins are split.", "Coordinates of k are in the reciprocal axes of the conventional cell.", "The remaining notes are on the crystal's structure and ground state.", "The gap of a halide in r²SCAN+rVV10 is typically 25 to 35% too narrow, by our tests."], "caution": "The crystal's structure or ground state is in some doubt; see the notes after the results.", "structure": {"cell": {"a": 5.801, "b": 9.441, "c": 7.208, "beta": 109.33}, "sites": [["Rb", "1a", 0, 0, 0], ["Tl", "2l", 0.5, 0.2304, 0.5], ["Ta", "1b", 0, 0.5, 0], ["Cl", "2m", 0.4048, 0, 0.7296], ["Cl", "2n", 0.4114, 0.5, 0.1935], ["Cl", "4o", 0.0698, 0.321, 0.7934]], "relaxed_in": "r²SCAN+rVV10", "starting_structure": "a calculated one from the Alexandria database"}, "values": {"r²SCAN_gap_without_the_coupling_eV": 1.71, "r²SCAN_gap_with_the_coupling_eV": 1.68, "valence_top_at": "zone-boundary point k = (0, 0.5, 0.5)", "conduction_bottom_at": "zone-boundary point k = (0.5, 0.5, −0.5)", "valence_spin_splitting_meV": 0, "valence_spin_splitting_coefficient_α_eV_Å": 0, "conduction_spin_splitting_meV": 0, "conduction_spin_splitting_coefficient_α_eV_Å": 0}, "ground_state": {"method": "r²SCAN+rVV10", "program": "dft", "energy_above_hull_meV_per_atom": 80, "magnetic_order": "none"}, "notes_on_the_results": {"notes": ["Without the coupling, neither edge is a threefold level that lies clear of the other bands, so no split-off energy is given.", "The remaining notes are on the crystal's structure and ground state.", "The crystal's strongest bonds, judged by their lengths, formed layers before its relaxation, and now form a three-dimensional network."]}, "run_times": {"this_property": ["r²SCAN single point, 2 runs (12 atoms): 12 s (24 k-points) and 26 s (120 k-points) on 4 vCPUs (Intel Xeon).", "r²SCAN single point with band energies (12 atoms, 24 k-points, bands at 78 k-points): 18 s on 16 vCPUs (Intel Xeon).", "r²SCAN single point with band energies, 2 runs (12 atoms, 24 k-points): 13 s (bands at 9 k-points) and 20 s (bands at 24 k-points) on 4 vCPUs (Intel Xeon).", "r²SCAN+SOC single point with band energies (12 atoms, 24 k-points, with a search for the band edges over many further k-points): 21 s on 16 vCPUs (Intel Xeon).", "Together these used 15 vCPU-minutes."]}}